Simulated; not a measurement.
{"formula": "Nb4ZnC2As", "space_group": "P-6m2", "property": "Bader charges", "method": {"name": "r²SCAN, with Bader's analysis of the density", "program": "our DFT code", "known_error": "In our tests on over 100 crystals, our DFT code's and VASP's mean charges of an element differed by 0.01 e in the median, and by about 0.3 e at most, in perchlorates, where our DFT code's match a calculation with all the electrons."}, "notes": ["Sites are numbered by element in the order of the structure's list, and are given only where an element's atoms differ by 0.05 e or more.", "A Bader charge is not an oxidation state: in a salt it's usually smaller, and in an alloy it also counts how the atoms share the space.", "Our own script averages the atoms' charges, and gives any maximum of the density on a bond between two like atoms of a non-metal or metalloid to those atoms.", "Electrons between the atoms, as in an electride, count as an atom's unless the density has a maximum there."], "values": {"mean_charges_e": {"Nb": 1.38, "Zn": -0.66, "C": -1.88, "As": -1.11}, "charges_of_unlike_sites_e": {"Nb1": 1.46, "Nb2": 1.31}, "mean_basin_volumes_Å3": {"Nb": 13.3, "Zn": 19.5, "C": 11.7, "As": 19.4}}, "structure": {"cell": {"a": 3.25, "c": 12.641}, "sites": [["Nb", "2g", 0, 0, 0.3533], ["Nb", "2h", "1/3", "2/3", 0.1692], ["Zn", "1a", 0, 0, 0], ["C", "2i", "2/3", "1/3", 0.2568], ["As", "1d", "1/3", "2/3", 0.5]], "relaxed_in": "r²SCAN", "starting_structure": "a calculated one from the Open Quantum Materials Database"}, "ground_state": {"method": "r²SCAN", "program": "our DFT code", "energy_above_hull_meV_per_atom": 60, "magnetic_order": "none"}, "run_times": {"this_property": ["Our DFT code, r²SCAN single point with Bader charges (8 atoms, 900 k-points): 24 s on 4 vCPUs (AMD EPYC)."]}}